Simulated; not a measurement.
{"formula": "Ta6NbW5", "space_group": "Immm", "property": "orbital make-up of the electronic states", "method": {"name": "r²SCAN, with Löwdin's projections of the states", "program": "our DFT code", "known_error": "In our tests on 61 crystals, our DFT code and VASP agreed within 0.05 eV on a centre and 1 point on a share nine times in ten, but another choice of orbitals often changes a share by 10 to 60% of itself, and typically moves a centre by 0.1 eV, or by 0.3 for an early metal's d and 0.7 for a metal's p."}, "notes": ["Our DFT code projects the states on free atoms' orbitals, made orthogonal by Löwdin's method, and our own script averages over energy, so counts and shares are approximate.", "A shell's centre is the mean energy of the middle 80% of its filled states, over all its element's atoms, and its marks are the means around their 10% and 90% points. Its count includes its share of the bonds, so a formally empty shell has one too.", "Energies are from the Fermi level, and states are counted down to −17 eV. A shell may have gaps between its marks, so its centre is a mean and needn't be a level. Weight in a distant band can pull a mark far out, and the centre too.", "Densities of states are of both spins, and are converged to about 5%, except beside narrow peaks and in dips. Those at the Fermi level are averaged over about 0.1 eV, so beside a steep edge they take in its tail.", "The rest of the states lies in shells that aren't named, such as most elements' outer s, or in no orbital, as between the atoms. Most metals' empty p shells aren't projected on, so their neighbours' counts and shares take in part of that weight.", "These states are calculated without spin–orbit coupling, which would split Ta 5d and W 5d."], "structure": {"cell": {"a": 4.573, "b": 6.481, "c": 13.745}, "sites": [["Ta", "4g", 0, 0.2535, 0], ["Ta", "8l", 0, 0.2483, 0.3319], ["Nb", "2b", 0, 0.5, 0.5], ["W", "2c", 0.5, 0.5, 0], ["W", "4i", 0, 0, 0.1663], ["W", "4j", 0.5, 0, 0.3329]], "relaxed_in": "r²SCAN", "starting_structure": "a calculated one from the Alexandria database"}, "values": {"filled_shells": {"Ta 5d": {"electrons_per_atom": 4.0, "centre_eV": -2.05, "lower_mark_eV": -4.2, "upper_mark_eV": -0.5}, "Nb 4d": {"electrons_per_atom": 4.3, "centre_eV": -1.82, "lower_mark_eV": -4.1, "upper_mark_eV": -0.3}, "W 5d": {"electrons_per_atom": 5.0, "centre_eV": -2.01, "lower_mark_eV": -4.1, "upper_mark_eV": -0.5}}, "states_at_the_fermi_level_per_eV_per_atom": 0.85, "mean_states_per_eV_per_atom_in_ranges_from_the_fermi_level": {"−1.5 to 0 eV": 1.29, "−0.3 to 0 eV": 0.97, "0 to 0.3 eV": 0.69, "0 to 1.5 eV": 0.43}, "shares_at_the_fermi_level_percent": {"W 5d": 38, "Ta 5d": 36, "Nb 4d": 12, "the rest": 15}, "states_at_the_fermi_level_per_eV_per_atom_of_its_element": {"Ta 5d": 0.6, "Nb 4d": 1.22, "W 5d": 0.76}}, "ground_state": {"method": "r²SCAN", "program": "our DFT code", "energy_above_hull_meV_per_atom": 13, "magnetic_order": "none"}, "notes_on_the_results": {"notes": ["Within 1.5 eV of the Fermi level the density of states, per eV and atom and averaged over about 0.1 eV, is highest (1.69) at −0.65 eV. It stays above half of that from −2.28 to +0.03 eV, which reaches beyond those 1.5 eV. Within 1.5 eV of the Fermi level it is lowest (0.31) at the upper end of that range."]}, "run_times": {"this_property": ["Our DFT code, r²SCAN single point with density of states (12 atoms, 8×8×8 k-mesh, 15×15×15 k-mesh for the density of states): 60 s on 16 vCPUs (AMD EPYC)."]}}